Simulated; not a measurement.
{"step": "MoOBr* → MoO* + Br*", "face": "Mo₅Si₃(110)", "about": "Part of a network of reactions for the thermal atomic layer deposition of Mo5Si3 on itself. The slab was cut from the crystal at rev-vdW-DF2's lattice (a = 9.661, c = 4.905 Å), and is 6.8 Å thick, with its lowest 39% of atoms held and Si outermost. In rev-vdW-DF2 it had the lowest surface energy of 18 endings of 3 low-index faces that aren't polar, each in its smallest cell, at chemical potentials midway between those of the film's equilibria with its two neighbouring solids. In rev-vdW-DF2's tests of this slab with Cl, CO and an adatom, a finer k-mesh than the energies' moved an energy of adsorption by up to 0.01 eV (0.7%), a wider cell (where the site was the same) by 0.010 eV (0.5%), and more held layers by 0.11 eV (5.8%), where the percentages are of those energies' mean size.", "method": "Plane-wave PAW DFT in our DFT code. rev-vdW-DF2 made the structures and vibrations, from starts that learned potentials proposed, and r²SCAN+rVV10, optB88-vdW and RPBE are single points on those structures. optB88-vdW is close kin to rev-vdW-DF2, so their agreement shows little, and RPBE has no dispersion, so it binds large fragments too weakly. A star marks what is adsorbed. Each fragment is alone in its cell on a clean face, where a film that grows is crowded and rough. Energies are electronic, with no zero-point energy unless they say so. The slab is Mo30Si24, with its lowest 21 atoms held, in a cell of 1.01 nm² by 22.5 Å, with a dipole correction. Its k-mesh is 2×2 shifted for structures and 3×3 for energies, which are extrapolated from a Gaussian smearing of 0.2 eV. Each energy had a search for lower electronic states. rev-vdW-DF2's also tested for a magnet, and the other methods have spin only where it found one. Wavenumbers are with the slab held still, so by the reduced mass the stretch of a bond to one of its atoms is too low, by up to about half where that atom is much the lighter. Reactants and products are each at their lowest found, and apart, from runs that aren't among those timed here. Atoms count as bonded within 1.22 times the sum of their covalent radii plus 0.1 Å, and hollows of different stacking aren't told apart.", "search": "The learned potential PET-MAD began 18 scans and 40 guesses with the bonds half made, and refined the lowest, which it also tried at 24 other places. Another learned potential climbed from 32 copies of the lowest tops. DFT tried 3 of the lowest paths, and a lower one may exist. Moves between sites and conformers are taken to be faster than the step. One calculator jumped between all these structures, which is the likely cause of any warning on its trajectory's energy.", "known_errors": ["Against 15 barriers of small molecules on Ru, Rh, Ir and NiAl, derived from measurements (three are those of functionals that match molecular beams, one of them RPBE), the mean absolute error was 0.41 eV (46% of the mean size) in rev-vdW-DF2, 0.50 (55%) in r²SCAN+rVV10, 0.35 (39%) in optB88-vdW and 0.16 (18%) in RPBE. On average rev-vdW-DF2 put the 7 from the gas 0.56 eV (77%) too low, the 5 splittings on the surface 0.29 eV (31%) too low and the 3 recombinations 0.28 eV (22%) too high. In rev-vdW-DF2, 29 differences between them of over 0.2 eV (0.87 on average) were 58% off, and 86% had the right sign. So rev-vdW-DF2 missed our pass mark (0.2 eV and 25%, with differences under 50% off and 85% right in sign). RPBE met it. Trends between faces are barely tested. No measured case had a halogen, a precursor or a large ligand, or was on Mo or a silicide.", "In all 26 whole reactions that were checked against tabulated enthalpies (of metal halides, carbonyls and RuO₄), all four methods put the way from the gaseous precursor to the film too far uphill, by a mean 1.6 to 1.9 eV a molecule (47% to 57% of the mean size). Their spread doesn't show this error, and how it's shared among the steps is unknown.", "A random 162 steps were searched again on PET-MAD alone, about three times as hard and from another seed. In rev-vdW-DF2 its top was over 0.1 eV lower (about 14% of a typical barrier) in 24, and that much higher in 11. Only 10 of the lower ones were converged saddles that lead to the products, and those were at most 0.5 eV lower.", "As a test of the program alone, VASP made r²SCAN+rVV10 single points on the same structures for 1099 steps of smaller fragments without spin. Its barriers differed from our DFT code's by a mean 0.004 eV (0.6% of their mean size), and by at most 0.03."], "outcome": "The top is a saddle that was converged on DFT's forces, with a negative curvature along its mode. DFT relaxations from its two sides gave the structures before and after it. Those could stop at 0.05 eV/Å, so either may be a shelf and no true minimum.", "top_above_the_reactants_eV": {"rev-vdW-DF2": 1.19, "r²SCAN+rVV10": 1.36, "optB88-vdW": 1.18, "RPBE": 0.85, "range": "0.51 eV, 45% of their mean size (0.18 eV without RPBE)"}, "reaction_energy_eV": {"rev-vdW-DF2": 0.21, "r²SCAN+rVV10": 0.28, "optB88-vdW": 0.18, "RPBE": -0.16, "range": "0.44 eV, 212% of their mean size (0.10 eV without RPBE)", "signs": "differ, but only by RPBE's"}, "rates": {"about": "By transition-state theory, at kT/h over the highest in free energy of the top and the two sides, with no tunnelling, diffusion or count of equivalent paths. Where two fragments meet, a constant is per site, and is to be multiplied by both coverages. The adsorbate's atoms vibrate harmonically on a rigid slab, with imaginary modes and those under 50 cm⁻¹ raised to that, which understates the entropy of what is loosely bound.", "°C": [200, 300, 400], "forward": {"rev-vdW-DF2_zero_point_change_to_the_top_eV": 0.0, "rev-vdW-DF2_prefactor_over_the_top_at_300_°C_per_s": "1.5e+13", "log10_rate_constant_per_s": {"rev-vdW-DF2": [0.5, 2.8, 4.3], "r²SCAN+rVV10": [-1.4, 1.2, 3.0], "optB88-vdW": [0.6, 2.9, 4.4], "RPBE": [4.2, 5.7, 6.9], "range": [5.6, 4.5, 3.9], "range_without_RPBE": [2.0, 1.7, 1.4]}}, "backward": {"rev-vdW-DF2_zero_point_change_to_the_top_eV": -0.01, "rev-vdW-DF2_prefactor_over_the_top_at_300_°C_per_s": "2.9e+12", "log10_rate_constant_per_s": {"rev-vdW-DF2": [2.1, 3.9, 5.2], "r²SCAN+rVV10": [1.0, 3.0, 4.4], "optB88-vdW": [2.0, 3.8, 5.1], "RPBE": [1.8, 3.7, 5.0], "range": [1.1, 0.9, 0.8], "range_without_RPBE": [1.1, 0.9, 0.8]}}}, "in_rev-vdW-DF2": {"apart": {"MoOBr*": "Mo to 3 Mo and 3 Si; Br to 2 Mo; O to 2 Mo", "MoO*": "Mo to 3 Mo and 3 Si", "Br*": "Br to 2 Mo"}, "along_the_path": {"before": {"eV_against_the_top_on_the_structures_mesh": -0.97, "parting_Mo1–Br2_Å": 2.75, "bonded": "Mo to 3 Mo and 3 Si; Br to 2 Mo"}, "top": {"eV_against_the_top_on_the_structures_mesh": 0.0, "parting_Mo1–Br2_Å": 3.51, "bonded": "Mo to 3 Mo and 3 Si; Br to 1 Mo and 1 Si"}, "after": {"eV_against_the_top_on_the_structures_mesh": -0.05, "parting_Mo1–Br2_Å": 3.86, "bonded": "Mo to 3 Mo and 3 Si; Br to 1 Mo and 1 Si"}}, "at_the_top": {"bonds_to_the_slab_Å": {"Mo1–Si(s)": [2.46, 2.48, 2.5], "Mo1–Mo(s)": [3.06, 3.11, 3.17], "Br2–Si(s)": [2.7], "Br2–Mo(s)": [2.71]}, "own_bonds_Å": {"Mo1–O3": 1.69}, "bader_charge_e": -0.21, "bader_charges_e": {"Mo1": 1.0, "Br2": -0.44, "O3": -0.77}, "work_function_eV": {"clean": 4.92, "with_it": 5.59}, "d_band_centre_of_the_bonded_atoms_when_clean_eV": -0.34, "largest_move_of_a_slab_atom_Å": 0.13, "wavenumbers_cm-1": "50i 56 72 118 140 160 182 240 939", "structure_Å": "Mo1 0.00 0.00 0.92; Br2 -3.32 -0.88 1.66; O3 -0.07 -0.38 2.57; Mo(s) 0.53 0.71 -2.06; Si(s) -1.16 -1.12 -0.97; Mo(s) -1.94 1.60 -1.01; Mo(s) 1.58 -1.74 -1.04; Si(s) 2.21 0.68 0.07; Si(s) 0.39 2.33 0.10; Mo(s) -3.83 -0.40 -0.96; Si(s) -4.37 -2.77 0.03"}}, "run_times": ["a search for a fragment's poses with the learned potential PET-MAD (57 atoms): 276 s on 16 vCPUs (AMD EPYC).", "a search for a step's saddles with the learned potential PET-MAD (57 atoms): 881 s on 16 vCPUs (AMD EPYC).", "rev-vdW-DF2 search for a saddle and its ends in our DFT code, with the learned potential PET-MAD choosing the steps, 2 runs (57 atoms): 336 to 1,390 s each on 16 vCPUs (AMD EPYC, Intel Xeon).", "rev-vdW-DF2 relaxation of a slab in our DFT code (54 atoms): 20 s on 16 vCPUs (AMD EPYC).", "rev-vdW-DF2 single point on a slab in our DFT code, with a search for lower electronic states, 3 runs (54 to 57 atoms): 14 to 142 s each on 16 vCPUs (AMD EPYC, Intel Xeon).", "r²SCAN+rVV10 single point on a slab in our DFT code, with a search for lower electronic states, 2 runs (54 to 57 atoms): 105 to 294 s each on 16 vCPUs (Intel Xeon).", "optB88-vdW single point on a slab in our DFT code, with a search for lower electronic states, 2 runs (54 to 57 atoms): 19 to 24 s each on 16 vCPUs (AMD EPYC).", "RPBE single point on a slab in our DFT code, with a search for lower electronic states, 2 runs (54 to 57 atoms): 16 to 28 s each on 16 vCPUs (AMD EPYC, Intel Xeon).", "searches for saddles and their ends with a learned potential, and not DFT (57 atoms): 19 s on one shared H100.", "rev-vdW-DF2 force constants of an adsorbate by finite differences in our DFT code (57 atoms): 336 s on 16 vCPUs (Intel Xeon)."]}